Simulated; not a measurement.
{"formula": "Hf2RhAl3", "space_group": "R-3m", "property": "plasma frequency and Fermi velocity", "method": {"name": "r²SCAN", "program": "The DFT code and BoltzTraP2 26.3.1", "known_error": "In our tests on 28 metals, its plasma frequencies missed the measured ones by 13% in the median and were mostly too high, most of all in the magnets Fe and FeSn, at 1.7 and 2.6 times the measured."}, "notes": ["BoltzTraP2 interpolated the bands from 231 irreducible k-points. The sums over the Fermi surface are at 300 K, without spin–orbit coupling. The plasma frequency is Drude's, unscreened. All electrons are taken to have one mean free path λ, which isn't calculated. Correlations that make electrons heavier are left out."], "values": {"plasma_frequency_eV": 4.03, "rms_fermi_velocity_1e5_m_per_s": 4.11, "resistivity_times_mean_free_path_1e-16_ohm_m2": 13.4, "lowest_plasma_frequency_eV": 3.75, "highest_plasma_frequency_eV": 4.53, "resistivity_times_mean_free_path_along_best_axis_1e-16_ohm_m2": 10.5, "resistivity_times_mean_free_path_along_worst_axis_1e-16_ohm_m2": 15.6}, "structure": {"cell": {"a": 5.251, "c": 12.546}, "sites": [["Hf", "6c", 0, 0, 0.3724], ["Rh", "3a", 0, 0, 0], ["Al", "9d", 0.5, 0, 0.5]], "relaxed_in": "r²SCAN", "starting_structure": "a calculated one, made by putting other elements into a structure from the Materials Project or the Crystallography Open Database and relaxing it with the learned potential PET-OMat"}, "ground_state": {"method": "r²SCAN", "program": "dft", "energy_above_hull_meV_per_atom": 0, "magnetic_order": "none"}, "notes_on_the_results": {"notes": ["The plasma frequency is 3.75 eV in the ab plane and 4.53 along c, with a root mean square of 4.03. On their own k-mesh, these sums have 0.61 states per eV and atom at the Fermi level.", "The resistivity times λ is 15.6 × 10⁻¹⁶ Ω m² in the ab plane and 10.5 along c, with a harmonic mean of 13.4."]}, "run_times": {"this_property": ["r²SCAN single point with band energies, 3 runs (6 atoms, 448 k-points): from 10 s (bands at 85 k-points) to 25 s (bands at 320 k-points) on 4 vCPUs (AMD EPYC), summing to 49 s.", "BoltzTraP2, band interpolation and Boltzmann transport, 2 runs (6 atoms, 5 bands): 5 s (85 irreducible k-points) and 7 s (231 irreducible k-points) on 4 vCPUs (AMD EPYC).", "Together these used 4.1 vCPU-minutes."]}}